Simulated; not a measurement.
{"material": "HfO2 with Zr on 50% of the cation sites, with the dopants filling adjacent cation planes in turn, normal to the polar phase's c axis, stress-free", "series": ["HfO2 with n Zr on cation sites, in a cell of 32 formula units, with the dopants filling adjacent cation planes in turn, normal to the polar phase's c axis, stress-free: the number n changes", "HfO2 with 16 Zr on cation sites, in a cell of 32 formula units, stress-free: the dopants' arrangement changes"], "method": "Plane-wave PAW DFT in our DFT code, with static nuclei, in a neutral periodic cell of 32 formula units, Hf16Zr16O64. Structures were searched with the learned potential PET-MAD, which also proposed the steps, and relaxed on r²SCAN+rVV10's forces at the k-point (¼, ¼, ¼). Values in r²SCAN, PBEsol and LDA are each relaxed again in that functional, on its own lattice, and HSE06's are single points on the r²SCAN+rVV10 structures. Energies, gaps and charges are taken on four k-points that include Γ, after a search for lower electronic states, which also tries spin in the main method, and in the others if the gap is narrow. A gap is between the last filled and the first empty level there, a defect's included. The smooth cutoff is centred at 570 eV, or 510 eV in HSE06. The cell's edges are free and its angles held, but for the monoclinic phase's own. The polar phase's long axis is a, its polar and spacer layers alternate along b, and its polar axis is c. Space groups are those of the pure oxides. Each phase was tested for a plateau by relaxing its atoms further, towards 0.001 eV/Å, and then its cell if they moved, and any fall of over 0.5 meV per formula unit was kept. Coordinations are Hoppe's effective ones, with their weighted bond lengths. The search for the tetragonal phase leans against forms in which Hf and Zr lose their eighth bond, and of two searches for a sevenfold phase, one that keeps it whole is preferred to one that half collapses. Two cells' levels are lined up by the mean electrostatic potential at their O atoms. There is no vibrational, surface or interface energy.", "known_errors": ["The checks against measurements give mean differences, for r²SCAN+rVV10 unless another method is named. Our marks were set beforehand. A value's is in brackets, and changes between compositions or stresses have to be within 50% of their size, with 80% going the right way.", "The polar phase's lattice constants, against measured ones of HfO2 with Ce, Y or Zr and of ZrO2: 0.6% off on 16 values (mark 1%). This met our marks.", "The HSE06 gap, against a film of Hf0.5Zr0.5O2: 6% too high on 1 value (mark 10%). This met our marks.", "The tetragonal phase's energy over the monoclinic's at 0 K, against the heats of that change in hot HfO2 and ZrO2: 28% too high on 2 values (mark 30%); the change is 98% off. This missed our marks.", "Whether the dopants with which one lab found a high remanent polarisation (Y, La, Sr, Ba, Nd, Sm and Er) favour polar over monoclinic HfO2, at 6.25%, more than those with a low one (Al, Ga, In, Mg, Co and Ni): 42 of 42 pairs go the right way. This met our marks. The order within either group wasn't tested.", "Which way HfO2's phases move with more Y, Sr, Ba, Mg or Ce, against experiment: 5 of 6 go the right way. This met our marks. The wrong one is Mg's.", "Other dopants weren't checked, nor the effects of vacancies or strain.", "VASP's r²SCAN+rVV10 differs by 6% on 23 energies (of 36 meV per formula unit on average).", "In undoped crystals, on 33 energies (of 47 meV per formula unit on average), the differences from the RPA are 6% for r²SCAN+rVV10, 33% for r²SCAN, 13% for PBEsol, 35% for LDA and 50% for HSE06.", "A doped cell's stress-free phases are searched twice, the second time harder. So a lower form may remain.", "Another quasi-random arrangement of the dopants changed 84 energies between phases by 24% on average, and 28 meV per formula unit at most."], "energy_over_the_polar_phase_meV_per_formula_unit": {"monoclinic (P2₁/c)": {"r²SCAN+rVV10": -39.1, "r²SCAN": -55.9, "PBEsol": -56.6, "LDA": -44.4, "HSE06": -65.5, "methods_agree_on_the_sign": "yes"}, "antipolar orthorhombic (Pbca)": {"r²SCAN+rVV10": -16.8, "r²SCAN": -13.0, "PBEsol": -13.9, "LDA": -15.8, "HSE06": -10.4, "methods_agree_on_the_sign": "yes"}, "tetragonal (P4₂/nmc)": {"r²SCAN+rVV10": 53.9, "r²SCAN": 56.5, "PBEsol": 50.6, "LDA": 39.2, "HSE06": 54.5, "methods_agree_on_the_sign": "yes"}, "non-polar orthorhombic (Pbcn)": {"r²SCAN+rVV10": 87.9, "r²SCAN": 46.1, "PBEsol": 85.1, "LDA": 143.3, "HSE06": 19.3, "methods_agree_on_the_sign": "yes"}}, "lowest_of_these": {"r²SCAN+rVV10": "monoclinic", "r²SCAN": "monoclinic", "PBEsol": "monoclinic", "LDA": "monoclinic", "HSE06": "monoclinic"}, "changes": {"from": "HfO2 with Zr on 50% of the cation sites, stress-free", "the polar phase's own energy, in meV per formula unit": {"r²SCAN+rVV10": -0.1, "r²SCAN": -0.1, "PBEsol": -0.1, "LDA": -0.1, "HSE06": -0.2, "methods_agree_on_the_sign": "too close to tell"}, "the monoclinic (P2₁/c) phase's energy over the polar phase's, in meV per formula unit": {"r²SCAN+rVV10": -0.2, "r²SCAN": -0.1, "PBEsol": -0.1, "LDA": -0.2, "HSE06": 0.1, "methods_agree_on_the_sign": "too close to tell"}, "the antipolar orthorhombic (Pbca) phase's energy over the polar phase's, in meV per formula unit": {"r²SCAN+rVV10": 0.0, "r²SCAN": 0.0, "PBEsol": 0.0, "LDA": 0.1, "HSE06": 0.1, "methods_agree_on_the_sign": "too close to tell"}, "the tetragonal (P4₂/nmc) phase's energy over the polar phase's, in meV per formula unit": {"r²SCAN+rVV10": 0.1, "r²SCAN": 0.2, "PBEsol": 0.2, "LDA": 0.1, "HSE06": 0.4, "methods_agree_on_the_sign": "too close to tell"}, "the non-polar orthorhombic (Pbcn) phase's energy over the polar phase's, in meV per formula unit": {"r²SCAN+rVV10": -1.1, "r²SCAN": -0.9, "PBEsol": -0.8, "LDA": -1.0, "HSE06": -0.2, "methods_agree_on_the_sign": "too close to tell"}, "the polar phase's gap, in eV": {"r²SCAN+rVV10": -0.08, "r²SCAN": -0.07, "PBEsol": -0.07, "LDA": -0.08, "HSE06": -0.09, "methods_agree_on_the_sign": "yes"}, "the polar phase's last filled and first empty levels, in eV": {"HSE06": [0.0, -0.09]}}, "phases": {"polar orthorhombic (Pca2₁)": {"search": "PET-MAD relaxed 3 starts, of which 3 kept this phase, and r²SCAN+rVV10 refined 2.", "r²SCAN+rVV10": {"a_b_c_A": [5.25, 5.04, 5.063], "volume_per_cation_site_A3": 33.49, "by_element": {"Zr": {"coordination": 6.8, "bond_A": 2.145, "bader_charge_e": 2.69}, "Hf": {"coordination": 6.8, "bond_A": 2.134, "bader_charge_e": 2.73}, "O": {"coordination": 3.4, "bond_A": 2.138, "bader_charge_e": -1.36}}, "mean_anion_shifts_from_fluorite_A": {"tetragonal_along_a": 0.354, "polar_along_c": 0.287, "antipolar_along_c": 0.283}, "rms_shift_from_the_pure_phase_A": 0.03}, "r²SCAN": {"a_b_c_A": [5.267, 5.05, 5.079]}, "PBEsol": {"a_b_c_A": [5.242, 5.034, 5.056]}, "LDA": {"a_b_c_A": [5.198, 4.997, 5.014]}, "gap_eV": {"r²SCAN+rVV10": 4.5, "r²SCAN": 4.5, "PBEsol": 3.96, "LDA": 3.98, "HSE06": 5.63}}, "monoclinic (P2₁/c)": {"search": "PET-MAD relaxed 3 starts, of which 3 kept this phase, and r²SCAN+rVV10 refined 2.", "r²SCAN+rVV10": {"a_b_c_A": [5.274, 5.108, 5.209], "angles_deg": [90.0, 90.0, 99.2], "volume_per_cation_site_A3": 34.63, "by_element": {"Zr": {"coordination": 6.7, "bond_A": 2.14, "bader_charge_e": 2.68}, "Hf": {"coordination": 6.7, "bond_A": 2.128, "bader_charge_e": 2.72}, "O": {"coordination": 3.4, "bond_A": 2.135, "bader_charge_e": -1.35}}}, "r²SCAN": {"a_b_c_A": [5.314, 5.135, 5.201], "angles_deg": [90.0, 90.0, 99.5]}, "PBEsol": {"a_b_c_A": [5.283, 5.112, 5.194], "angles_deg": [90.0, 90.0, 99.6]}, "LDA": {"a_b_c_A": [5.227, 5.066, 5.162], "angles_deg": [90.0, 90.0, 99.5]}, "gap_eV": {"r²SCAN+rVV10": 4.29, "r²SCAN": 4.28, "PBEsol": 3.71, "LDA": 3.71, "HSE06": 5.38}, "last_filled_and_first_empty_levels'_shifts_from_the_polar_phase_eV": {"HSE06": [0.02, -0.23]}}, "antipolar orthorhombic (Pbca)": {"search": "PET-MAD relaxed 3 starts, of which 3 kept this phase, and r²SCAN+rVV10 refined 2.", "r²SCAN+rVV10": {"a_b_c_A": [5.239, 5.012, 5.066], "volume_per_cation_site_A3": 33.25, "by_element": {"Zr": {"coordination": 6.8, "bond_A": 2.147, "bader_charge_e": 2.69}, "Hf": {"coordination": 6.9, "bond_A": 2.136, "bader_charge_e": 2.73}, "O": {"coordination": 3.5, "bond_A": 2.14, "bader_charge_e": -1.36}}}, "r²SCAN": {"a_b_c_A": [5.249, 5.025, 5.08]}, "PBEsol": {"a_b_c_A": [5.233, 5.006, 5.059]}, "LDA": {"a_b_c_A": [5.194, 4.967, 5.016]}, "gap_eV": {"r²SCAN+rVV10": 4.46, "r²SCAN": 4.44, "PBEsol": 3.9, "LDA": 3.94, "HSE06": 5.59}, "last_filled_and_first_empty_levels'_shifts_from_the_polar_phase_eV": {"HSE06": [-0.12, -0.17]}}, "tetragonal (P4₂/nmc)": {"search": "PET-MAD relaxed 3 starts, of which 3 kept this phase, and r²SCAN+rVV10 refined 2.", "r²SCAN+rVV10": {"a_b_c_A": [5.188, 5.064, 5.064], "volume_per_cation_site_A3": 33.26, "by_element": {"Zr": {"coordination": 6.7, "bond_A": 2.155, "bader_charge_e": 2.7}, "Hf": {"coordination": 6.6, "bond_A": 2.14, "bader_charge_e": 2.74}, "O": {"coordination": 3.3, "bond_A": 2.148, "bader_charge_e": -1.36}}, "rms_shift_from_the_pure_phase_A": 0.01, "share_of_Hf_and_Zr_with_eight_bonds_of_those_that_vacancies_allow": 1}, "r²SCAN": {"a_b_c_A": [5.213, 5.075, 5.075]}, "PBEsol": {"a_b_c_A": [5.173, 5.057, 5.057]}, "LDA": {"a_b_c_A": [5.107, 5.017, 5.017]}, "gap_eV": {"r²SCAN+rVV10": 4.82, "r²SCAN": 4.83, "PBEsol": 4.23, "LDA": 4.15, "HSE06": 5.94}, "last_filled_and_first_empty_levels'_shifts_from_the_polar_phase_eV": {"HSE06": [-0.2, 0.11]}}, "non-polar orthorhombic (Pbcn)": {"search": "PET-MAD relaxed 3 starts, of which 3 kept this phase, and r²SCAN+rVV10 refined 2.", "r²SCAN+rVV10": {"a_b_c_A": [5.692, 4.952, 5.205], "volume_per_cation_site_A3": 36.68, "by_element": {"Zr": {"coordination": 5.8, "bond_A": 2.095, "bader_charge_e": 2.7}, "Hf": {"coordination": 5.8, "bond_A": 2.082, "bader_charge_e": 2.74}, "O": {"coordination": 2.9, "bond_A": 2.088, "bader_charge_e": -1.36}}}, "r²SCAN": {"a_b_c_A": [5.732, 4.946, 5.228]}, "PBEsol": {"a_b_c_A": [5.697, 4.944, 5.2]}, "LDA": {"a_b_c_A": [5.591, 4.943, 5.135]}, "gap_eV": {"r²SCAN+rVV10": 5.12, "r²SCAN": 5.07, "PBEsol": 4.54, "LDA": 4.66, "HSE06": 6.26}, "last_filled_and_first_empty_levels'_shifts_from_the_polar_phase_eV": {"HSE06": [-0.42, 0.22]}}}, "r²SCAN+rVV10_structure_of_the_polar_phase": {"cell_A": [[10.5, 0.0, 0.0], [0.0, 10.079, 0.0], [0.0, 0.0, 10.127]], "fractional_positions": {"Zr": "0.0154 0.0086 0.9991; 0.9850 0.2415 0.2507; 0.0154 0.5086 0.9991; 0.9850 0.7415 0.2507; 0.2349 0.0085 0.2507; 0.2655 0.2414 0.9991; 0.2349 0.5085 0.2507; 0.2655 0.7414 0.9991; 0.5154 0.0086 0.9991; 0.4850 0.2415 0.2507; 0.5154 0.5086 0.9991; 0.4850 0.7415 0.2507; 0.7349 0.0085 0.2507; 0.7655 0.2414 0.9991; 0.7349 0.5085 0.2507; 0.7655 0.7414 0.9991", "Hf": "0.0161 0.0087 0.5009; 0.9835 0.2412 0.7493; 0.0161 0.5087 0.5009; 0.9835 0.7412 0.7493; 0.2334 0.0088 0.7493; 0.2662 0.2413 0.5010; 0.2334 0.5088 0.7493; 0.2662 0.7413 0.5010; 0.5161 0.0087 0.5009; 0.4835 0.2412 0.7493; 0.5161 0.5087 0.5009; 0.4835 0.7412 0.7493; 0.7334 0.0088 0.7493; 0.7662 0.2413 0.5010; 0.7334 0.5088 0.7493; 0.7662 0.7413 0.5010", "O": "0.1340 0.1443 0.1254; 0.1169 0.1442 0.3770; 0.1328 0.1449 0.6254; 0.1162 0.1449 0.8738; 0.0662 0.4104 0.1809; 0.1822 0.4093 0.4326; 0.0657 0.4108 0.6816; 0.1857 0.4118 0.9300; 0.1340 0.6443 0.1254; 0.1169 0.6442 0.3770; 0.1328 0.6449 0.6254; 0.1162 0.6449 0.8738; 0.0662 0.9104 0.1809; 0.1822 0.9093 0.4326; 0.0657 0.9108 0.6816; 0.1857 0.9118 0.9300; 0.3840 0.1057 0.1254; 0.3669 0.1058 0.3769; 0.3828 0.1051 0.6253; 0.3662 0.1051 0.8737; 0.3163 0.3396 0.1810; 0.4322 0.3407 0.4326; 0.3157 0.3392 0.6817; 0.4357 0.3382 0.9300; 0.3840 0.6057 0.1254; 0.3669 0.6058 0.3769; 0.3828 0.6051 0.6253; 0.3662 0.6051 0.8738; 0.3163 0.8396 0.1810; 0.4322 0.8407 0.4326; 0.3157 0.8392 0.6817; 0.4357 0.8382 0.9300; 0.6340 0.1443 0.1254; 0.6169 0.1442 0.3770; 0.6328 0.1449 0.6254; 0.6162 0.1449 0.8738; 0.5662 0.4104 0.1809; 0.6822 0.4093 0.4326; 0.5656 0.4108 0.6816; 0.6857 0.4118 0.9300; 0.6340 0.6443 0.1254; 0.6169 0.6442 0.3770; 0.6328 0.6449 0.6254; 0.6162 0.6449 0.8738; 0.5662 0.9104 0.1809; 0.6822 0.9093 0.4326; 0.5656 0.9108 0.6816; 0.6857 0.9118 0.9300; 0.8840 0.1057 0.1254; 0.8669 0.1058 0.3769; 0.8828 0.1051 0.6253; 0.8662 0.1051 0.8737; 0.8163 0.3396 0.1810; 0.9322 0.3407 0.4326; 0.8157 0.3392 0.6817; 0.9357 0.3382 0.9300; 0.8840 0.6057 0.1254; 0.8669 0.6058 0.3769; 0.8828 0.6051 0.6253; 0.8662 0.6051 0.8738; 0.8163 0.8396 0.1810; 0.9322 0.8407 0.4326; 0.8157 0.8392 0.6817; 0.9357 0.8382 0.9300"}}, "run_times": ["one phase's search with PET-MAD, and its r²SCAN+rVV10 relaxations in our DFT code, 10 runs (96 atoms): 72 to 396 s each on 8 vCPUs (AMD EPYC, Intel Xeon).", "tighter r²SCAN+rVV10 relaxations of the phases in our DFT code, 5 runs (96 atoms): 67 to 81 s each on 8 vCPUs (AMD EPYC, Intel Xeon).", "r²SCAN+rVV10 single points in our DFT code, with a search for lower electronic states and Bader charges (96 atoms): 1,984 s on 8 vCPUs (AMD EPYC).", "the phases, bands and saddle relaxed again in r²SCAN, in our DFT code, with steps from PET-MAD (96 atoms): 2,230 s on 8 vCPUs (Intel Xeon).", "tighter r²SCAN relaxations of the phases in our DFT code (96 atoms): 511 s on 8 vCPUs (Intel Xeon).", "r²SCAN single points in our DFT code, with a search for lower electronic states (96 atoms): 1,383 s on 8 vCPUs (Intel Xeon).", "the phases, bands and saddle relaxed again in PBEsol, in our DFT code, with steps from PET-MAD (96 atoms): 1,915 s on 8 vCPUs (Intel Xeon).", "tighter PBEsol relaxations of the phases in our DFT code (96 atoms): 233 s on 8 vCPUs (AMD EPYC).", "PBEsol single points in our DFT code, with a search for lower electronic states (96 atoms): 186 s on 8 vCPUs (AMD EPYC).", "the phases, bands and saddle relaxed again in LDA, in our DFT code, with steps from PET-MAD (96 atoms): 1,253 s on 8 vCPUs (AMD EPYC).", "tighter LDA relaxations of the phases in our DFT code (96 atoms): 680 s on 8 vCPUs (Intel Xeon).", "LDA single points in our DFT code, with a search for lower electronic states (96 atoms): 264 s on 8 vCPUs (Intel Xeon).", "HSE06 single points in our DFT code, with a search for lower electronic states (96 atoms): 2,441 s on 16 vCPUs (AMD EPYC).", "r²SCAN+rVV10 single points in our DFT code, with a search for lower electronic states (96 atoms): 317 s on 8 vCPUs (Intel Xeon).", "HSE06 single points in our DFT code, with a search for lower electronic states (96 atoms): 75 s on one H100."]}